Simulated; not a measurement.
{"formula": "Ni5Zn2Al", "space_group": "I4/mmm", "property": "plasma frequency and Fermi velocity", "method": {"name": "r²SCAN", "program": "The DFT code and BoltzTraP2 26.3.1", "known_error": "In our tests on 28 metals, its plasma frequencies missed the measured ones by 13% in the median and were mostly too high, most of all in the magnets Fe and FeSn, at 1.7 and 2.6 times the measured."}, "notes": ["BoltzTraP2 interpolated the bands from 525 irreducible k-points. The sums over the Fermi surface are at 300 K, without spin–orbit coupling. The plasma frequency is Drude's, unscreened. All electrons are taken to have one mean free path λ, which isn't calculated. Correlations that make electrons heavier are left out."], "values": {"plasma_frequency_eV": 4.06, "rms_fermi_velocity_1e5_m_per_s": 3.56, "resistivity_times_mean_free_path_1e-16_ohm_m2": 11.8, "lowest_plasma_frequency_eV": 3.63, "highest_plasma_frequency_eV": 4.81, "resistivity_times_mean_free_path_along_best_axis_1e-16_ohm_m2": 8.75, "resistivity_times_mean_free_path_along_worst_axis_1e-16_ohm_m2": 14.4}, "structure": {"cell": {"a": 3.738, "c": 12.897}, "sites": [["Ni", "2a", 0, 0, 0], ["Ni", "8g", 0, 0.5, 0.1234], ["Zn", "4e", 0, 0, 0.2491], ["Al", "2b", 0, 0, 0.5]], "relaxed_in": "r²SCAN", "starting_structure": "a calculated one from the Alexandria database"}, "ground_state": {"method": "r²SCAN", "program": "dft", "energy_above_hull_meV_per_atom": 30, "magnetic_order": "none"}, "notes_on_the_results": {"notes": ["The plasma frequency is 3.63 eV in the ab plane and 4.81 along c, with a root mean square of 4.06. On their own k-mesh, these sums have 0.56 states per eV and atom at the Fermi level.", "The resistivity times λ is 14.4 × 10⁻¹⁶ Ω m² in the ab plane and 8.75 along c, with a harmonic mean of 11.8."]}, "run_times": {"this_property": ["r²SCAN single point with band energies, 2 runs (8 atoms, 512 k-points): 17 s (bands at 87 k-points) and 23 s (bands at 212 k-points) on 4 vCPUs (AMD EPYC).", "r²SCAN single point with band energies, 3 runs (8 atoms, 512 k-points): from 11 s (bands at 320 k-points) to 15 s (bands at 525 k-points) on 16 vCPUs (AMD EPYC), summing to 40 s.", "BoltzTraP2, band interpolation and Boltzmann transport, 3 runs (8 atoms): from 12 s (9 bands, 212 irreducible k-points) to 15 s (10 bands, 87 irreducible k-points) on 4 vCPUs (AMD EPYC), summing to 41 s.", "Together these used 16 vCPU-minutes."]}}